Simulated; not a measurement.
{"formula": "Na2AgPuI6", "space_group": "R3", "property": "magnetic ground state among collinear orders", "method": {"name": "r²SCAN+U (U = 1 eV on Pu)", "program": "dft", "known_error": "Our tests don't give its error for the magnetic order of a compound of Np or Pu, and it can choose the wrong order, or give one to a crystal that really has none."}, "notes": ["The moments are spins alone, and a site's is that within a sphere whose radius is about 0.4 of its atom's shortest bond.", "The values with spin–orbit coupling rest on a further run, with no atom moved and the spins started along c. All the others leave it out. A small change in an actinide's spin doesn't show that the coupling matters little.", "The moments on plutonium are the spins alone, without the orbital moment, which opposes the spin and is usually as large or larger. The real moments on plutonium, and their order, may be quite different, or they may vanish. With five 5f electrons plutonium's real moment is about 1 μB at most, and with six it is zero, so a larger spin here doesn't mean a larger real moment."], "caution": "Some of these results are doubtful; see the notes after them.", "structure": {"cell": {"a": 7.865, "c": 21.502}, "sites": [["Na", "3a", 0, 0, 0], ["Na", "3a", 0, 0, 0.4947], ["Ag", "3a", 0, 0, 0.1911], ["Pu", "3a", 0, 0, 0.6842], ["I", "9b", 0.0264, 0.6832, 0.2617], ["I", "9b", 0.0331, 0.3435, 0.7646]], "relaxed_in": "r²SCAN+U (U = 1 eV on Pu)", "starting_structure": "a calculated one from the Alexandria database"}, "values": {"magnetic_order": "ferromagnetic", "kind_of_order_is_decided_in_this_method": false, "net_moment_μB_per_formula_unit": 5.0, "magnetisation_T": 0.15, "site_moments_μB": {"Pu": 4.93}, "with_spin_orbit": {"sizes_of_spin_moments_μB": {"Pu": 4.76}, "net_spin_moment_μB_per_formula_unit": 4.86}, "without_it_on_the_same_k_points": {"sizes_of_spin_moments_μB": {"Pu": 4.93}, "net_spin_moment_μB_per_formula_unit": 5.0}, "list_of_orders": [{"order": "spins opposed in all of the Pu–Pu pairs at 7.86 Å and all at 8.47 Å", "energy_meV_per_magnetic_atom": -0.1}, {"order": "spins opposed in none of the Pu–Pu pairs at 7.86 Å and all at 8.47 Å", "energy_meV_per_magnetic_atom": -0.1}, {"order": "spins opposed in half of the Pu–Pu pairs at 7.86 Å and all at 8.47 Å", "energy_meV_per_magnetic_atom": -0.1}, {"order": "spins opposed in half of the Pu–Pu pairs at 7.86 Å and none at 8.47 Å", "energy_meV_per_magnetic_atom": 0.0}, {"order": "parallel spins", "energy_meV_per_magnetic_atom": 0}]}, "ground_state": {"method": "r²SCAN+U", "program": "dft", "energy_above_hull_meV_per_atom": 29}, "notes_on_the_results": {"notes": ["By their coarse meshes of k-points, the list's energies can be several meV off.", "The magnetic order is undecided, since the lowest states are too close to rank with confidence. One of them has opposed spins and no net moment, and the values are for another. The spins lie 7.9 Å or more apart and hardly couple, so they would be paramagnetic at all but the lowest temperatures.", "No state is clearly lower than this one, of those found from eight collinear starts. The list's distances and energies, per Pu, are from rougher runs with fewer k-points, on the structure relaxed from parallel spins. With the full k-points, and relaxed only where that promised a gain, the best other state lies 0.2 meV per Pu lower. That is so slight that parallel spins are shown by convention. The gap depends on the order: in r²SCAN+U and on the same k-points, another state, with opposed spins and no net moment, has a gap that is 0.10 eV wider. The list leaves out further states, from 0.0 up.", "An order of the f orbitals strains the crystal by up to 0.3% and shifts atoms by up to 0.01 Å, which is averaged out in the structure that is given.", "The electrons with a U may settle in several states, and this is the lowest that a search found in this cell. The orbitals with a U have less symmetry than the starting structure, and the atoms were free to follow. A run that starts from free atoms' orbitals, with high parallel spins, ends instead in another insulating state. That lies 4 meV per atom above the lowest state that a search of the orbitals finds, with both on a starting guess that a learned potential had relaxed and DFT hadn't."]}}